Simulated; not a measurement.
{"formula": "MnCPH6Cl3", "space_group": "P1", "property": "Bader charges", "method": {"name": "r²SCAN+rVV10, with Bader's analysis of the density", "program": "our DFT code", "known_error": "In our tests on over 100 crystals, our DFT code's and VASP's mean charges of an element differed by 0.01 e in the median, and by about 0.3 e at most, in perchlorates, where our DFT code's match a calculation with all the electrons."}, "notes": ["Sites are numbered by element in the order of the structure's list, and are given only where an element's atoms differ by 0.05 e or more.", "A Bader charge is not an oxidation state: in a salt it's usually smaller, and in an alloy it also counts how the atoms share the space.", "Our own script averages the atoms' charges, and gives any maximum of the density on a bond between two like atoms of a non-metal or metalloid to those atoms.", "The remaining notes are on the crystal's structure and ground state.", "Without a U, the gap in r²SCAN+rVV10 of a compound with moments on an open d shell can be several times too narrow.", "r²SCAN+rVV10 can choose the wrong magnetic order, or give one to a crystal that really has none."], "structure": {"cell": {"a": 6.23, "b": 7.428, "c": 8.407, "alpha": 115.8, "beta": 98.65, "gamma": 93.97}, "sites": [["Mn", "1a", 0, 0, 0], ["Mn", "1a", 0.4977, 0.003, 0.9983], ["C", "1a", 0.1398, 0.3864, 0.7313], ["C", "1a", 0.6356, 0.7861, 0.4577], ["P", "1a", 0.3036, 0.2548, 0.5746], ["P", "1a", 0.7649, 0.636, 0.2793], ["H", "1a", 0.1518, 0.3347, 0.835], ["H", "1a", 0.2006, 0.5476, 0.7924], ["H", "1a", 0.2224, 0.0492, 0.476], ["H", "1a", 0.3175, 0.328, 0.4475], ["H", "1a", 0.4655, 0.7159, 0.4278], ["H", "1a", 0.5174, 0.2688, 0.664], ["H", "1a", 0.6427, 0.9365, 0.4654], ["H", "1a", 0.6506, 0.6028, 0.1104], ["H", "1a", 0.7217, 0.7943, 0.5838], ["H", "1a", 0.7898, 0.4497, 0.2788], ["H", "1a", 0.9702, 0.3567, 0.6602], ["H", "1a", 0.976, 0.7314, 0.2994], ["Cl", "1a", 0.1845, 0.8837, 0.7292], ["Cl", "1a", 0.2635, 0.8355, 0.1284], ["Cl", "1a", 0.3024, 0.3068, 0.1443], ["Cl", "1a", 0.6922, 0.7033, 0.8529], ["Cl", "1a", 0.7453, 0.1895, 0.8957], ["Cl", "1a", 0.8149, 0.1159, 0.2753]], "relaxed_in": "r²SCAN+rVV10", "starting_structure": "a calculated one from the Alexandria database"}, "values": {"mean_charges_e": {"Mn": 1.41, "C": -0.79, "P": 2.7, "H": -0.18, "Cl": -0.74}, "charges_of_unlike_sites_e": {"H1": 0.13, "H2": 0.13, "H3": -0.5, "H4": -0.47, "H5": 0.1, "H6": -0.48, "H7": 0.09, "H8": -0.47, "H9": 0.13, "H10": -0.47, "H11": 0.1, "H12": -0.5}, "mean_basin_volumes_Å3": {"Mn": 11.0, "C": 13.4, "P": 8.3, "H": 7.5, "Cl": 30.4}}, "ground_state": {"method": "r²SCAN+rVV10", "program": "our DFT code", "energy_above_hull_meV_per_atom": 0, "magnetic_order": "antiferromagnetic"}, "notes_on_the_results": {"notes": ["The remaining notes are on the crystal's structure and ground state.", "The crystal's relaxation began in space group P1 with 48 atoms in the primitive cell, and ended within 0.03 Å of a smaller cell in that group."]}, "run_times": {"this_property": ["Our DFT code, r²SCAN+rVV10 single point with Bader charges (48 atoms, 72 k-points, spin-polarised): 5.2 min on 16 vCPUs (Intel Xeon)."]}}